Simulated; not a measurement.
{"reaction": "Ga(allyl)Cl2 → GaCl2 + allyl", "what": "Loss of allyl from (allyl)dichlorogallium as a radical, in the gas", "ligands": {"allyl": "allyl"}, "about": "Each species is calculated as one uncharged molecule in vacuum, in its lowest form found, whatever its form in a real solid, liquid or vapour. Molecules are chosen to fill series, and some have never been made.", "series": ["Loss of allyl from M(allyl)Cl2 as a radical, in the gas", "Loss of X from GaCl2X as a radical, in the gas", "Loss of allyl from Ga(allyl)Z2 as a radical, in the gas"], "method": {"program": "The DFT code, in Gaussian basis sets, with all electrons and scalar relativity (X2C).", "structures": "Shapes, conformers and spins were searched with the learned potential OrbMol-v2. The lowest few of each spin were then relaxed in PBE0-D3(BJ), which also gave the harmonic vibrations. That used x2c-TZVPPall on C and H, and the energies' basis on other atoms.", "energies": "Single points on those structures, each with a search for lower electronic states, in x2c-TZVPPall (quadruple zeta from K on) with added diffuse functions, and with no counterpoise correction. Open shells are unrestricted, and so is a singlet where that lowers it. Each species has the spin that is lowest in ωB97M-V, which is the main method. ωB97M(2) is a double hybrid.", "CCSD(T)": "On restricted Hartree–Fock orbitals, in x2c-TZVPPall, plus MP2's change on going to x2c-QZVPPall with added diffuse functions. Hf to Hg instead have cc-pwCVTZ-PP and cc-pwCVQZ-PP, with core potentials. The valence is correlated, with any shells just under it, and the rest is frozen. It isn't extrapolated to a complete basis. Where CCSD(T)'s reference wasn't Hartree–Fock's lowest determinant, both runs of MP2 kept that reference, by maximum overlap. ", "thermal_terms": "An ideal gas at 1 bar, of rigid rotors with PBE0-D3(BJ)'s unscaled harmonic vibrations. The entropy of modes under about 100 cm⁻¹ is damped by Grimme's formula. Only one conformer counts, so entropies and free energies of floppy molecules are rough. All the methods share these terms, and the spin–orbit shift.", "charges_and_bond_orders": "Intrinsic charges and spin populations come from the DFT code's own form of intrinsic atomic orbitals, and bond orders are Wiberg–Mayer indices in similar orbitals.", "spin_orbit_coupling": "Only degenerate radicals' first-order lowering is counted, from their PBE0 orbitals, or for a free atom from the DFT code's built-in PBE atom."}, "check_against_measurements": "This reaction counts as unchecked, as the check had too few cases like it. On 36 measured main-group bond enthalpies (nearly all to H, halogens or alkyls, and none of them to Ga or In), ωB97M-V is off by a mean of 10 kJ/mol (3.1%), and passes the marks that were set beforehand.", "check_of_the_search": "Of 139 random reactions that were searched again, with 2.5 times the effort and other random starts, 0 of 263 species and 2 of 32 saddles came out over 4 kJ/mol lower. The largest fall in a barrier was 41 kJ/mol (13%). The reaction enthalpies moved by a mean of 0.1 kJ/mol (0.04%). That leaves out 1 whose repeat hadn't ended.", "doubts": ["Some of these results are doubtful; see the notes after them."], "products_less_reactants": {"enthalpy_at_298_K_kJ_per_mol": {"ωB97M-V": 241.8, "PBE0-D3(BJ)": 231.3, "r²SCAN-D4": 214.6, "ωB97M(2)": 250.9, "CCSD(T)": 251.7}, "agreement": "The 5 values agree on its sign. They span 37 kJ/mol, or 15% of ωB97M-V's.", "its_parts_kJ_per_mol": {"ωB97M-V electronic energy": 252.9, "spin–orbit shift": 0.0, "PBE0-D3(BJ) zero-point energy": -11.8, "heating to 298 K": 0.8}, "PBE0-D3(BJ)_entropy_at_298_K_J_per_mol_K": 158, "ωB97M-V_Gibbs_energy_at_1_bar_kJ_per_mol": {"298 K": 195, "500 K": 160, "700 K": 126}, "D3(BJ)_dispersion's_part_of_PBE0's_value_kJ_per_mol": 9.2}, "the_broken_bond_in_PBE0-D3(BJ)": {"ligand": "allyl", "binds": "by 1 of its 3 possible donor atoms", "distances_Å": {"Ga–C": [1.953, 2.8, 3.715]}, "sum_of_those_bonds'_orders": 0.92, "relaxed_force_constant_N_per_m": 226, "ligand's_intrinsic_charge_e": -0.23, "ligand's_Bader_charge_e": -0.3, "electronic_energy_to_part_the_unrelaxed_fragments_kJ_per_mol": 301, "their_relaxation_afterwards_kJ_per_mol": {"the rest": -2, "the ligand": -57}}, "ceilings_on_the_rate": {"method": "A rough ceiling, as no path was searched: the equilibrium constant, times the rate at which the two products would rejoin if every collision of hard spheres 5 Å across did so, and at most kT/h. A barrier to rejoining, a change of spin or the need to line up makes the real rate lower, perhaps by powers of ten. It's the forward rate alone, in the high-pressure limit, so a small molecule at a reactor's pressure can be far slower, and a surface far faster. The rates aren't checked against measurements, and an error of 10 kJ/mol changes one 8-fold at 300 °C. The methods share their entropies, whose error can be tenfold too, and isn't in the spread.", "200 °C": {"log10_of_the_rate_per_s": {"ωB97M-V": -8.4, "PBE0-D3(BJ)": -7.2, "r²SCAN-D4": -5.4, "ωB97M(2)": -9.4, "CCSD(T)": -9.5}, "spread_across_methods_in_powers_of_ten": 4.1, "in_ωB97M-V": {"set_by": "the products' parting", "ΔH_kJ_per_mol": 241, "log10_of_the_prefactor_of_exp(−ΔH/RT)_per_s": 18.2}}, "300 °C": {"log10_of_the_rate_per_s": {"ωB97M-V": -3.7, "PBE0-D3(BJ)": -2.7, "r²SCAN-D4": -1.2, "ωB97M(2)": -4.5, "CCSD(T)": -4.6}, "spread_across_methods_in_powers_of_ten": 3.4, "in_ωB97M-V": {"set_by": "the products' parting", "ΔH_kJ_per_mol": 240, "log10_of_the_prefactor_of_exp(−ΔH/RT)_per_s": 18.1}}, "400 °C": {"log10_of_the_rate_per_s": {"ωB97M-V": -0.4, "PBE0-D3(BJ)": 0.4, "r²SCAN-D4": 1.7, "ωB97M(2)": -1.1, "CCSD(T)": -1.2}, "spread_across_methods_in_powers_of_ten": 2.9, "in_ωB97M-V": {"set_by": "the products' parting", "ΔH_kJ_per_mol": 239, "log10_of_the_prefactor_of_exp(−ΔH/RT)_per_s": 18.1}}}, "species": [{"species": "Ga(allyl)Cl2", "name": "(allyl)dichlorogallium", "formula": "C3H5Cl2Ga", "spin": "singlet", "starts_relaxed": {"by the learned potential": 32, "by DFT, until clearly higher": 3}, "in_PBE0-D3(BJ)": {"bonds_to_the_centre": [{"ligand": "allyl", "count": 1, "binds": "by 1 of its 3 possible donor atoms", "distances_Å": {"Ga–C": [1.953, 2.8, 3.715]}, "sum_of_those_bonds'_orders": 0.92, "relaxed_force_constant_N_per_m": 226, "ligand's_intrinsic_charge_e": -0.23}, {"ligand": "Cl", "count": 2, "distances_Å": {"Ga–Cl": 2.131}, "bond_order": 0.97, "relaxed_force_constant_N_per_m": 237, "ligand's_intrinsic_charge_e": -0.32}], "angles_degrees": {"Cl–Ga–Cl": [115], "Cl–Ga–allyl": [122, 124]}, "centre's_charge_e": {"intrinsic": 0.86, "Bader": 1.48}, "dipole_moment_D": 2.72, "highest_filled_level_eV": -7.47, "orbital_gap_eV": 6.08, "zero_point_energy_kJ_per_mol": 191.0, "entropy_at_298_K_J_per_mol_K": 401, "strongest_harmonic_infrared_bands_[cm⁻¹,km/mol]": [[403, 26], [430, 93], [543, 38], [764, 25], [946, 52]], "atoms_Å": "Ga 0.000 0.000 0.000; C 0.330 -1.441 1.277; C 0.440 -2.716 0.518; C 1.577 -3.354 0.264; H 1.244 -1.201 1.820; H -0.511 -1.452 1.973; H -0.491 -3.124 0.133; H 2.530 -2.983 0.626; H 1.589 -4.272 -0.309; Cl -1.708 0.002 -1.274; Cl 1.340 1.625 -0.311"}}, {"species": "GaCl2", "name": "gallium dichloride", "formula": "Cl2Ga", "spin": "doublet", "⟨S²⟩_in_ωB97M-V": 0.754, "starts_relaxed": {"by the learned potential": 8, "by DFT, until clearly higher": 3}, "in_PBE0-D3(BJ)": {"bonds_to_the_centre": [{"ligand": "Cl", "count": 2, "distances_Å": {"Ga–Cl": 2.154}, "bond_order": 1.04, "relaxed_force_constant_N_per_m": 208, "ligand's_intrinsic_charge_e": -0.29}], "angles_degrees": {"Cl–Ga–Cl": [119]}, "centre's_charge_e": {"intrinsic": 0.58, "Bader": 1.1}, "centre's_intrinsic_spin_population": 0.69, "dipole_moment_D": 1.74, "highest_filled_level_eV": -7.15, "orbital_gap_eV": 2.98, "zero_point_energy_kJ_per_mol": 5.3, "entropy_at_298_K_J_per_mol_K": 302, "strongest_harmonic_infrared_bands_[cm⁻¹,km/mol]": [[113, 4], [363, 22], [412, 102]], "atoms_Å": "Ga 0.000 0.000 0.000; Cl -2.016 -0.518 0.554; Cl 1.107 -1.304 -1.309"}}, {"species": "allyl", "name": "allyl radical", "formula": "C3H5", "smiles": "[CH2]C=C", "spin": "doublet", "⟨S²⟩_in_ωB97M-V": 0.783}], "notes_on_the_results": {"doubts": ["The DFT code warned of allyl in CCSD(T) (reference not lowest), so that method's value is less sure."]}, "run_times": ["search over shapes, conformers and spins, with the learned potential OrbMol-v2, 3 runs (3 to 11 atoms): 12 to 70 s each on 4 vCPUs (AMD EPYC, Intel Xeon).", "PBE0-D3(BJ) relaxations and vibrations, in the DFT code, 3 runs (3 to 11 atoms): 36 to 243 s each on 4 vCPUs (AMD EPYC).", "single points in four functionals, with PBE0's charges and bond orders, in the DFT code, 3 runs (3 to 11 atoms): 14 to 102 s each on 4 vCPUs (AMD EPYC).", "CCSD(T) in a triple-zeta basis, and MP2 in a quadruple-zeta one, in the DFT code (11 atoms): 72 s on 16 vCPUs (AMD EPYC).", "CCSD(T) in a triple-zeta basis, and MP2 in a quadruple-zeta one, in the DFT code (3 atoms): 15 s on 4 vCPUs (AMD EPYC).", "CCSD(T) in a triple-zeta basis, and MP2 in a quadruple-zeta one, in the DFT code, 2 runs (8 atoms): 27 to 34 s each on 8 vCPUs (AMD EPYC).", "PBE0-D3(BJ) single points of the two unrelaxed fragments, in the DFT code (3 atoms): 6 s on 4 vCPUs (AMD EPYC)."]}